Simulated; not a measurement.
{"formula": "Rb2KPbCl6", "space_group": "P2_1/c", "property": "magnetic ground state among collinear orders", "method": {"name": "r²SCAN+rVV10", "program": "dft", "known_error": "On insulators without a U in our tests, it told rightly whether a magnet has a net moment or is an antiferromagnet in 124 of 135, missed measured ordered moments by 0.4 μB on average, and gave an order to 9 of 22 that really have none. Its competing phases and elements may have used any of our builds. Put on one zero, their energies agreed within 0.13 meV per atom in nine of ten, but about one magnetic run in fifty ended in another state."}, "notes": ["The moments are spins alone, and a site's is that within a sphere whose radius is about 0.4 of its atom's shortest bond.", "A label such as Cl1 counts that element's sites, in the structure's order.", "The values with spin–orbit coupling rest on a further run, with no atom moved and the spins started along c. All the others leave it out."], "caution": "Some of these results are doubtful; see the notes after them.", "structure": {"cell": {"a": 7.395, "b": 8.079, "c": 13.013, "beta": 123.77}, "sites": [["Rb", "4e", 0.218, 0.0838, 0.7504], ["K", "2a", 0, 0, 0], ["Pb", "2d", 0.5, 0, 0.5], ["Cl", "4e", 0.148, 0.1756, 0.4494], ["Cl", "4e", 0.2734, 0.7123, 0.4415], ["Cl", "4e", 0.3767, 0.0358, 0.264]], "relaxed_in": "r²SCAN+rVV10", "starting_structure": "a calculated one from the Alexandria database"}, "values": {"magnetic_order": "antiferromagnetic", "kind_of_order_is_decided_in_this_method": false, "net_moment_μB_per_formula_unit": 0.0, "site_moments_μB": {"Pb": [0.2, -0.2], "Cl1": [0.11, -0.11], "Cl2": [0.1, -0.1], "Cl3": [0.11, -0.11]}, "with_spin_orbit": {"sizes_of_spin_moments_μB": {"Pb": 0.2}}, "without_it_on_the_same_k_points": {"sizes_of_spin_moments_μB": {"Pb": 0.2}}, "list_of_orders": [{"order": "the ground state's order (spins opposed in all of the Pb–Pb pairs at 7.39 Å and all at 7.66 Å)", "energy_meV_per_magnetic_atom": -0.2}, {"order": "spins opposed in none of the Pb–Pb pairs at 7.39 Å and half at 7.66 Å", "energy_meV_per_magnetic_atom": -0.2}, {"order": "spins opposed in all of the Pb–Pb pairs at 7.39 Å and none at 7.66 Å", "energy_meV_per_magnetic_atom": -0.2}, {"order": "spins opposed in all of the Pb–Pb pairs at 7.39 Å and half at 7.66 Å", "energy_meV_per_magnetic_atom": 0.0}, {"order": "parallel spins", "energy_meV_per_magnetic_atom": 0}]}, "ground_state": {"method": "r²SCAN+rVV10", "program": "dft", "energy_above_hull_meV_per_atom": 52}, "notes_on_the_results": {"notes": ["By their coarse meshes of k-points, the list's energies can be several meV off.", "The magnetic order is undecided, since the lowest states are too close to rank with confidence. One of them has a net moment of 1.0 μB per formula unit, and the values are for another. Spins are parallel out to 3.87 Å, and opposed in all of the Cl1–Cl3 pairs at 4.17 Å and in all of the Cl1–Cl2 pairs at 4.18 Å. With its spins parallel, the net moment is 1.00 μB per formula unit, which counts the spin outside the spheres too. The spins lie 7.4 Å or more apart and hardly couple, so they would be paramagnetic at all but the lowest temperatures.", "This is the lowest state found from seven collinear starts. The list's distances and energies, per Pb or Cl atom, are from rougher runs with fewer k-points, on the structure relaxed from parallel spins. With the full k-points, and relaxed only where that promised a gain, this state lies 0.2 meV per Pb or Cl atom below parallel spins. Relaxing this order promised next to no gain, so its structure is the one to which the parallel start relaxed. The gap depends on the order: in r²SCAN+rVV10 and on the same k-points, another state, with a net moment of 1.0 μB per formula unit, has a gap that is 0.19 eV narrower. The list leaves out further states, from 0.0 up.", "The ground state's band edges weren't searched for again with spin–orbit coupling, so its gap with that may be too wide.", "In r²SCAN+rVV10, a gap as narrow as this crystal's is often half the real one, or less.", "By the formula's charges, its Pb has a partly filled s shell, so in the real crystal those ions may split into two valences, and have no moments. In our tests the lowest forms of BaBiO₃, SrBiO₃ and BiO₂ had two Bi sites and no moments."]}}